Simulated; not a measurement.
{"material": "amorphous Si₅₉N₃₆H₅ at 2.569 g/cm³", "nominal_atomic_percent": {"H": 5.0, "N": 36.0, "Si": 59.0}, "how_its_cells_were_made": "Learned potentials (NEPs) cooled 6 melts of about 103 atoms (starting temperature 3300 to 3900 K) at 7.7 to 34 K/ps, at the stated density. Of several coolings of each, the amorphous one of lowest energy was annealed by the learned potential PET-MAD. The amorphous ones were 6 from NEP89. VASP, in r²SCAN+rVV10 without spin, then relaxed each glass's atoms at 0 K. Springs hindered gas molecules from forming while it was hot. The density is an input. So fast a quench leaves far more dangling bonds than a real film has, and the composition may really crystallise or unmix.", "cell": "Number 2 of 6. One cell's values scatter about the glass's.", "atoms_in_the_cell": {"H": 5, "N": 37, "Si": 60}, "structure": {"method": "A learned potential's quench, last relaxed in r²SCAN+rVV10 by our DFT code.", "cubic_cell_side_angstrom": 11.26, "positions_angstrom": {"H": [[10.23, 1.01, 6.87], [8.09, 6.74, 9.83], [8.91, 1.31, 1.44], [8.61, 4.66, 10.09], [4.04, 0.96, 6.68]], "N": [[6.43, 0.89, 0.62], [6.15, 4.65, 7.97], [7.0, 2.18, 3.14], [5.62, 5.05, 10.87], [11.18, 5.28, 4.98], [0.3, 8.37, 10.06], [8.89, 10.23, 7.8], [5.95, 9.4, 1.6], [10.48, 3.45, 0.05], [9.76, 2.73, 4.03], [8.5, 5.48, 6.8], [0.44, 1.81, 2.04], [6.82, 6.71, 4.96], [6.55, 5.93, 2.02], [2.52, 0.22, 4.56], [4.86, 3.56, 1.95], [4.47, 1.8, 7.1], [1.74, 8.52, 7.43], [9.15, 5.81, 1.15], [2.07, 4.07, 1.09], [7.59, 3.52, 0.9], [6.72, 10.94, 9.3], [6.59, 2.51, 9.58], [4.64, 2.72, 4.57], [4.17, 10.24, 0.33], [0.22, 10.74, 8.51], [1.67, 0.37, 10.95], [4.6, 0.61, 2.62], [8.56, 4.8, 4.03], [7.12, 3.13, 5.76], [9.56, 7.34, 4.9], [11.08, 4.66, 2.36], [4.32, 0.94, 9.89], [3.94, 3.55, 9.16], [2.75, 9.84, 9.24], [2.09, 1.47, 8.45], [10.46, 9.97, 5.61]], "Si": [[0.06, 5.55, 6.73], [7.88, 6.93, 1.45], [2.61, 4.69, 9.12], [0.44, 3.42, 1.36], [9.04, 8.88, 5.47], [6.32, 7.72, 6.34], [8.37, 6.06, 5.15], [4.78, 9.44, 6.02], [8.96, 4.35, 0.25], [7.57, 4.06, 7.19], [5.6, 3.97, 9.47], [10.39, 10.81, 7.16], [1.14, 9.31, 8.85], [3.03, 11.09, 3.03], [7.8, 10.36, 4.19], [1.66, 1.58, 4.94], [6.38, 11.19, 5.88], [3.73, 6.75, 8.85], [1.26, 0.33, 1.42], [0.3, 6.55, 10.23], [7.0, 8.74, 2.78], [3.28, 4.3, 2.36], [7.56, 1.91, 1.49], [10.1, 10.72, 3.99], [8.24, 8.57, 7.75], [3.71, 6.44, 3.49], [5.37, 10.99, 1.35], [1.57, 7.2, 6.37], [8.19, 2.4, 8.72], [3.23, 10.97, 10.41], [0.52, 3.95, 8.22], [5.64, 2.11, 5.83], [10.88, 9.91, 1.87], [0.67, 7.9, 2.5], [2.96, 8.53, 2.72], [4.5, 8.62, 0.94], [5.23, 2.22, 3.04], [9.56, 6.51, 7.84], [3.74, 1.95, 8.66], [7.65, 0.19, 7.92], [5.2, 5.97, 7.34], [6.02, 0.99, 10.19], [10.98, 1.59, 3.66], [3.08, 3.53, 4.65], [0.82, 0.84, 9.49], [7.98, 8.02, 10.64], [8.02, 3.13, 4.24], [3.44, 8.88, 7.95], [0.02, 7.05, 4.61], [5.98, 6.81, 3.43], [10.25, 8.62, 11.2], [2.27, 5.45, 11.22], [10.48, 2.63, 9.74], [4.46, 6.43, 11.0], [10.24, 4.4, 3.82], [10.85, 6.17, 1.29], [1.39, 2.21, 7.06], [6.39, 9.19, 9.28], [6.13, 4.47, 1.17], [3.4, 5.74, 5.7]]}}, "density": {"method": "It's an input.", "g_per_cm3": 2.57}, "pressure": {"method": "The static pressure at that density, in r²SCAN+rVV10 by our DFT code.", "known_error": "It was within 1.5 GPa of VASP's in 19 films. It depends on the quench, and isn't a prediction of a deposited film's stress.", "gpa": -0.7}, "thermal_conductivity": {"method": "Calculated by the harmonic theory of Allen and Feldman, in r²SCAN+rVV10 without spin, by our plane-wave PAW DFT code. That relaxed the cell's atoms again at its volume, to 0.003 eV/Å, and found its force constants by perturbation theory, at 500 eV and the k-point (¼, ¼, ¼). They were interpolated to 4×4×4 wavevectors. The long-ranged forces of the Born charges are left out in this cell, where the filled and empty levels at that k-point, which may be a defect's, lie within 0.5 eV, and the levels there are smeared by 0.05 eV. A mode's diffusivity sums its couplings to the others by the heat flux, and we gave that sum's delta function a Gaussian's standard deviation of 1.4 meV, which is four spacings of the lower half of the modes. The modes have Bose–Einstein statistics, and the structure is frozen at every temperature. Anharmonicity, the long free paths of sound waves, any electrons' heat and a film's interfaces are left out.", "known_error": "It failed its check, and can read far too low. For 17 films of silicon nitride, silicon and carbon at room temperature, it gave a median 0.7 of the measured value, and 0.4 to 1.0 for eight in ten. It told them apart no better than one constant does. Hydrogenated silicon came out at a third of the measured value, and a bulk diamond-like carbon at under a tenth. Three carbon films read 0.8 to 1.5 at room temperature, and 0.4 to 0.9 at 100 K.", "cautions": ["Some of these results are doubtful; see the notes after them."], "at_300_k_w_per_m_k": 0.894, "along_x_y_and_z_at_300_k_w_per_m_k": [0.868, 0.919, 0.895], "by_temperature_w_per_m_k": {"100 K": 0.432, "150 K": 0.628, "200 K": 0.756, "250 K": 0.838, "300 K": 0.894, "400 K": 0.96, "500 K": 0.996, "600 K": 1.02}, "notes_on_the_results": {"cautions": ["In this cell, halving or doubling the Gaussian changes the value at 100 K by 12%."]}}, "run_times": ["r²SCAN+rVV10 relaxation, perturbation theory and Allen–Feldman sums in our DFT code (102 atoms): 583 s on 16 vCPUs (AMD EPYC)."]}